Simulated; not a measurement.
{"formula": "Cs3Ag2CdBr9", "space_group": "P-3m1", "property": "relaxed structure and formation energy", "method": {"name": "r²SCAN+rVV10", "program": "dft"}, "notes": ["A learned potential took the relaxation's first steps, and DFT finished it. No distortion of lower symmetry was looked for, except any that an order of spins or orbitals brings, so the crystal may be unstable against one.", "The hull is built from a list of measured and predicted phases of these elements, in the same method. Most of those were relaxed by a learned potential and then loosely by DFT, which in a few left the potential's cell as it was.", "In our tests the cohesive energies of 22 transition metals missed by 0.4 eV per atom on average, and a compound carries its elements' errors in proportion.", "The states at the Fermi level are averaged over about 0.1 eV.", "A label such as Cs1 counts that element's sites, in the structure's order.", "The formation energy is relative to bcc Cs, fcc Ag, hcp Cd and solid Br₂.", "Our list of phases has no other structure of this formula, so none was compared."], "caution": "Some of these results are doubtful; see the notes after them.", "values": {"formation_energy_eV_per_atom": -1.213, "energy_above_hull_meV_per_atom": 22, "cohesive_energy_eV_per_atom": 2.77, "band_gap_eV": 0.0, "states_at_fermi_level_per_eV_per_atom": 0.22, "unenhanced_sommerfeld_coefficient_mJ_per_K2_per_mol_of_atoms": 0.53, "density_g_per_cm3": 5.05, "volume_Å3_per_atom": 31.73, "magnetic_order": "none", "dimensions_of_bonding": 3, "is_polar": false, "nearest_neighbours_Å": {"Ag–Br": 2.68, "Cd–Br": 2.73, "Cs–Br": 3.82}, "neighbours": {"Cs1": "12 Br (6 at 3.82 and 6 at 3.83 Å) [CsBr₁₂ cuboctahedron]", "Cs2": "12 Br (9 at 3.83 and 3 at 3.84 Å) [CsBr₁₂ cuboctahedron]", "Ag": "6 Br (3 at 2.68 and 3 at 2.71 Å) [AgBr₆ octahedron]", "Cd": "6 Br at 2.73 Å [CdBr₆ octahedron]", "Br1": "2 Ag at 2.68 Å (180° apart) and 4 Cs (2 at 3.83 and 2 at 3.84 Å)", "Br2": "1 Ag at 2.71 Å, 1 Cd at 2.73 Å (Ag–Br–Cd 180°) and 4 Cs (1 at 3.82 and 3 at 3.83 Å)"}, "lowest_mixture_of_other_formulas": [{"formula": "CsAgBr3", "space_group": "Pm-3m", "share_of_atoms": 0.667, "formation_energy_eV_per_atom": -1.103, "structure_is_from": "the Materials Project"}, {"formula": "CsCdBr3", "space_group": "P6_3/mmc", "share_of_atoms": 0.333, "formation_energy_eV_per_atom": -1.498, "structure_is_from": "the Materials Project"}], "energy_above_that_mixture_meV_per_atom": 22}, "structure": {"cell": {"a": 7.653, "c": 9.383}, "sites": [["Cs", "1a", 0, 0, 0], ["Cs", "2d", "1/3", "2/3", 0.335], ["Ag", "2d", "1/3", "2/3", 0.8387], ["Cd", "1b", 0, 0, 0.5], ["Br", "3e", 0.5, 0, 0], ["Br", "6i", 0.1676, 0.8324, 0.6693]], "relaxed_in": "r²SCAN+rVV10", "before_relaxation": {"source": "a calculated one from the Alexandria database", "space_group": "P-3m1", "cell": {"a": 7.816, "c": 9.593}, "sites": [["Cs", "1a", 0, 0, 0], ["Cs", "2d", "1/3", "2/3", 0.3356], ["Ag", "2d", "1/3", "2/3", 0.8387], ["Cd", "1b", 0, 0, 0.5], ["Br", "3e", 0.5, 0, 0], ["Br", "6i", 0.1674, 0.8326, 0.6695]]}}, "notes_on_the_results": {"notes": ["Through its 6 Br, Ag shares corners with 3 Ag (Ag–Br–Ag 180°) and 3 Cd. Through its 6 Br, Cd shares corners with 6 Ag. That count leaves out Cs.", "No lower state came from starting with parallel or opposed spins.", "Its Fermi level lies about 0.5 eV below a gap of about 1.5 eV, with 2 holes between them for every 15 atoms.", "By the formula's charges, there are holes on its Ag or its anions, which r²SCAN+rVV10 may spread too far. So the real crystal may have moments or a gap, as most other salts with such holes do in our calculations."], "on_the_method": {"known_error": "On compounds with a large volume per atom in our tests, it missed measured formation enthalpies by 0.06 eV per atom and volumes by 1.7% on average. Its competing phases and elements may have used any of our builds. Put on one zero, their energies agreed within 0.13 meV per atom in nine of ten, but about one magnetic run in fifty ended in another state."}}, "run_times": {"relaxation_and_ground_state": ["The learned potential PET-MAD, first guess at the structure, which DFT may not use (15 atoms): 12 s on 4 vCPUs (AMD EPYC).", "r²SCAN+rVV10 single point, 8 runs (15 atoms): from 15 s (36 k-points, light settings) to 41 s (36 k-points, spin-polarised, light settings) on 4 vCPUs (Intel Xeon), summing to 3.2 min.", "r²SCAN+rVV10 single point, 5 runs: from 13 s (15 atoms, 243 k-points) to 43 s (30 atoms, 32 k-points, spin-polarised, light settings) on 16 vCPUs (Intel Xeon), summing to 2.1 min.", "r²SCAN+rVV10 relaxation (15 atoms, 100 k-points, 5 steps): 22 s on 16 vCPUs (Intel Xeon).", "r²SCAN+rVV10 single point with band energies (15 atoms, 5×5×5 k-mesh, bands at 84 k-points): 21 s on 16 vCPUs (Intel Xeon).", "Together these used 58 vCPU-minutes."]}}